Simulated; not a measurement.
{"material": "amorphous Sb₂₇Ge₅Se₆₈", "nominal_atomic_percent": {"Ge": 5.0, "Sb": 27.0, "Se": 68.0}, "how_its_cells_were_made": "A learned potential (a NEP) cooled 6 melts of about 100 atoms (starting temperature 1200 K) at 0.7 K/ps, under 0.3 GPa, and another, PET-MAD, annealed them. VASP, in r²SCAN+rVV10 without spin, then relaxed each glass's atoms and volume at 0 K. The melts were cooled under a load, which was chosen to bring six trial glasses near their measured densities. So fast a quench leaves more disorder than a real glass has, and the composition may really crystallise or unmix.", "cell": "Number 4 of 6. One cell's values scatter about the glass's.", "atoms_in_the_cell": {"Ge": 5, "Sb": 28, "Se": 70}, "structure": {"method": "A learned potential's quench, last relaxed in r²SCAN+rVV10 by our DFT code.", "cubic_cell_side_angstrom": 14.644, "positions_angstrom": {"Ge": [[12.68, 10.0, 8.33], [6.72, 10.26, 9.08], [14.09, 1.28, 0.05], [2.24, 5.53, 9.63], [9.93, 8.64, 4.39]], "Sb": [[13.1, 13.25, 11.94], [4.57, 3.08, 11.48], [8.73, 1.15, 4.18], [4.83, 7.53, 7.81], [6.81, 0.6, 9.91], [4.17, 6.28, 4.22], [3.76, 8.1, 0.46], [6.71, 6.23, 14.33], [2.52, 11.43, 13.01], [11.81, 2.29, 10.11], [9.08, 4.7, 11.78], [10.3, 3.18, 6.97], [1.22, 8.9, 8.54], [13.94, 8.7, 0.46], [13.94, 5.02, 2.26], [6.86, 9.19, 2.76], [3.78, 12.04, 2.43], [11.49, 6.67, 7.56], [6.83, 12.58, 6.64], [9.81, 11.93, 3.64], [1.78, 3.81, 4.92], [8.0, 12.19, 12.04], [10.07, 9.71, 13.73], [5.62, 1.46, 1.7], [14.29, 3.97, 11.9], [13.67, 14.08, 7.3], [0.93, 8.27, 3.72], [9.6, 2.72, 0.62]], "Se": [[2.81, 12.51, 4.8], [6.44, 6.67, 3.03], [14.03, 1.56, 2.36], [10.53, 9.03, 8.02], [7.97, 1.57, 13.36], [6.34, 10.24, 11.42], [2.78, 8.88, 12.84], [14.24, 9.5, 6.6], [7.78, 2.65, 6.03], [6.2, 3.05, 13.77], [3.41, 8.76, 4.65], [1.5, 13.58, 8.01], [11.33, 2.13, 4.11], [1.9, 2.72, 2.57], [12.25, 7.05, 12.7], [11.0, 14.44, 12.97], [1.57, 6.47, 1.95], [1.17, 6.35, 7.72], [4.35, 3.45, 2.68], [1.06, 2.81, 13.77], [1.2, 6.0, 11.7], [11.18, 6.06, 10.86], [4.89, 12.31, 13.78], [13.81, 0.59, 10.4], [9.41, 14.54, 1.74], [4.42, 0.5, 11.11], [2.11, 3.13, 9.65], [8.48, 11.62, 14.56], [11.64, 10.29, 4.47], [4.95, 10.92, 7.67], [9.65, 13.68, 5.62], [5.76, 0.07, 7.64], [6.4, 3.18, 9.68], [10.27, 11.07, 11.46], [9.68, 5.11, 14.3], [13.73, 12.76, 4.99], [13.8, 8.95, 10.17], [13.17, 5.22, 13.88], [12.94, 3.36, 8.13], [7.97, 9.58, 5.28], [6.07, 0.12, 4.1], [9.39, 5.26, 8.37], [3.17, 11.55, 10.5], [0.66, 10.28, 2.07], [12.22, 12.32, 8.61], [9.95, 1.18, 8.6], [7.65, 3.12, 2.39], [5.37, 5.48, 6.4], [11.43, 13.63, 2.42], [6.3, 12.71, 2.94], [14.54, 13.7, 14.08], [10.64, 6.49, 5.07], [0.98, 11.9, 9.63], [3.88, 14.42, 13.89], [4.42, 6.27, 10.09], [7.44, 6.68, 11.85], [1.82, 1.54, 6.26], [6.26, 8.86, 14.54], [14.01, 4.76, 4.87], [7.27, 8.02, 8.53], [4.12, 5.78, 14.06], [3.36, 2.47, 7.77], [8.42, 11.86, 8.58], [12.62, 7.35, 2.27], [10.95, 3.93, 2.75], [3.03, 14.39, 1.6], [11.97, 1.88, 13.56], [9.26, 8.42, 2.07], [12.21, 10.68, 0.18], [0.92, 13.82, 4.04]]}}, "density": {"method": "The volume that VASP's r²SCAN+rVV10 gave after the learned potential's quench.", "known_error": "It was about 4% under the measured density in 32 chalcogenide glasses and films.", "g_per_cm3": 4.92}, "thermal_conductivity": {"method": "Calculated by the harmonic theory of Allen and Feldman, in r²SCAN+rVV10 without spin, by our plane-wave PAW DFT code. That relaxed the cell's atoms again at its volume, to 0.003 eV/Å, and found its force constants by perturbation theory, at 300 eV and Γ. They were interpolated to 4×4×4 wavevectors. The long-ranged forces of the Born charges are left out in this cell, where the filled and empty levels at that k-point, which may be a defect's, lie within 0.5 eV, and the levels there are smeared by 0.05 eV. A mode's diffusivity sums its couplings to the others by the heat flux, and we gave that sum's delta function a Gaussian's standard deviation of 0.32 meV, which is four spacings of the lower half of the modes. The modes have Bose–Einstein statistics, and the structure is frozen at every temperature. Anharmonicity, the long free paths of sound waves, any electrons' heat and a film's interfaces are left out.", "known_error": "It usually reads low, and it failed its check on changes. For about 35 chalcogenide glasses and films at room temperature, it gave a median of about 0.75 of the measured value, and 0.6 to 1.15 for eight in ten. Most bulk selenides read about 0.7, as did Ge₂Sb₂Te₅, the best-measured film, while one laboratory's films and two Te-rich glasses mostly read high. It followed the changes among bulk Ge–Ga–Se glasses, but among like tellurides it did worse than assuming none. Other temperatures are unchecked, and many such glasses soften or crystallise below 600 K.", "at_300_k_w_per_m_k": 0.152, "along_x_y_and_z_at_300_k_w_per_m_k": [0.145, 0.153, 0.159], "by_temperature_w_per_m_k": {"100 K": 0.14, "150 K": 0.147, "200 K": 0.15, "250 K": 0.152, "300 K": 0.152, "400 K": 0.153, "500 K": 0.154, "600 K": 0.154}}, "run_times": ["r²SCAN+rVV10 relaxation, perturbation theory and Allen–Feldman sums in our DFT code (103 atoms): 1,123 s on 16 vCPUs (AMD EPYC)."]}